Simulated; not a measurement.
{"what": "Modifying a surface, as before an etch: added HCl, on a rearranged form of amorphous SiO₂ with free OH", "coverage": "8 HCl molecules in the cell, which is 5.5 per nm²", "series": "The coverage changes, through 1, 2, 4, 6 and 8 in the cell.", "method": "Plane-wave PAW DFT in our DFT code, with a smooth cutoff centred on 570 eV, a Γ-centred 2×2 mesh, a dipole correction, and Gaussian smearing of 0.02 eV, extrapolated to zero. Slabs and gases were relaxed in r²SCAN+rVV10. RPBE, rev-vdW-DF2 and HSE06 are single points on the r²SCAN+rVV10 structures and lattice, and of those only rev-vdW-DF2 has dispersion. The cell keeps the untreated lattice, so a modified layer can be strained. Energies have no zero-point, thermal or spin–orbit terms, and none is a barrier. Each slab's energy had a search for lower electronic states, spin-polarised ones included (a lighter one in HSE06). Each gas is the lowest of a few shapes, in each functional's own lowest spin, which needn't be the measured ground state.", "starting_surface": "H₈O₅₈Si₂₉, over 145.1 Å². The slab was cut from a glass that the learned potential PET-MAD-S 1.6 quenched from the melt, and that r²SCAN+rVV10 relaxed to zero stress. Its lower part is held, and the cut bonds there are capped with H or OH. That potential chose which silanols to condense, and annealed the top, and r²SCAN+rVV10 then chose among several forms. This is one patch of 1.5 nm² of one glass, whose sites differ from each other and from other patches'. It has strained small rings, and hollows about 5 Å deep. Its two silanols are a vicinal pair, with no hydrogen bond. One top Si is strongly flattened, and may be unusually reactive. All that, and any count in its name, describes the surface as it was first made. A further search with nothing added, on learned potentials and then in DFT, found a rearranged form, which is the start here. Its energy against the first, in eV a cell, is -2.41 in r²SCAN+rVV10, -2.19 in RPBE and -2.13 in rev-vdW-DF2. Back bonds broken: 4 Si–O. New ones: 4 Si–O. Pairs of tetrahedra that share an edge, which may be unusually reactive: 1, against 0 at first. Atoms other than H, N, O, S and halogens that lie over 1.2 Å from the first places that they best match: 4 Si (up to 2.7 Å; 1 lifted, by up to 1.6). Its top, from which heights count, lies 1.7 Å above the first form's. A real surface needn't have this form.", "search": "Basin hopping with short anneals, on the learned potentials PET-MAD-XS and PET-MAD-S (1.6), which have no spin, tried 12,808 structures, with the added atoms on the surface, in its bonds and beneath it. From the lowest, 400 more were tried on another learned potential. The lowest from a search that began on the surface as it was first made was a start and a candidate too. The lowest structures at a neighbouring coverage (after a further search) and with other added elements were also tried here, first on a learned potential. The structure shown was missed by this coverage's own search, and found by a further search from a neighbouring coverage's lowest. The surface's own atoms could move, but none was added or lost. A structure didn't count if a molecule had come off (but for a hydride that hydrogen bonds hold), if two like added atoms had bonded, if one lay among the held atoms, or if it stood over 6 Å above the starting top. DFT calculated 27 of them and relaxed 21, with PET-MAD-S choosing the optimiser's steps. The lowest in this cell needn't be the real surface's form, nor one that it can reach.", "known_errors": "This surface's values haven't been checked against measurements. On elemental metals, r²SCAN+rVV10 overbound 14 measured adatoms by a mean 12% of their bonds (0.41 eV), and RPBE erred by 5%. Against nine measured enthalpies of reactions among main-group gases, the bare electronic energies were off by a mean 2% (0.16 eV) in r²SCAN+rVV10, 8% in RPBE, 5% in rev-vdW-DF2 and 2% in HSE06. Against four of tungsten's fluorides, which also lack spin–orbit coupling, r²SCAN+rVV10 overbound by a mean 7% (0.9 eV). Removal energies haven't been checked against measurements, and aren't etch rates. They can jump by several eV between coverages, with how well the hole heals. Of about 1,600 whose remaining atoms another calculation also reached, a fifth were over 10% lower with the rest in its lowest known form. RPBE's removal energies can be far below the others'. In one test each on Si, TiN and HfO₂, relaxing the slabs in RPBE at its own volume raised them by 1, 5 and 19% (up to 0.65 eV), which closed under a fifth of that difference. A second search, twice as hard and from another seed, ended over 0.05 eV a cell above or below the first in 3 of 78 plain overlayers, and in 33 of 76 rebuilt layers. Those 33 differed by a median 3% of the mean reaction energy (0.04 eV), and four by over 10%. On the same structures and one k-point, VASP differed from our DFT code by a mean 0.7% in both 173 reaction energies (0.01 eV) and 100 removal energies (0.03 eV). Lower structures can still have been missed. A rebuilt layer's shift of levels depends on the structure that its search ended in, which all the methods share. In 76 such layers a second search moved it by a mean 22% (0.24 eV) in r²SCAN+rVV10, and by up to 2 eV, with a change of sign. It moved 78 plain overlayers' shifts by a mean 4%, and seven of those by 0.05 to 0.5 eV.", "lowest_structure_in_r²SCAN+rVV10": "Back bonds broken in the cell: 8. Added atoms that lie beneath a neighbour, other than H on N, O or a halogen: 0. Atoms other than H, N, O, S and halogens that lie over 1.2 Å from the starting places that they best match: 7 Si (up to 2.9 Å). Still whole: 3 of the 8 HCl. New bonds among the surface's own atoms: 5 Si–O. These changes count from the rearranged start. Of the back bonds of the surface as it was first made it breaks fewer (6), so some may only undo that rearrangement. Formed, and still on the surface: 1 H₃O⁺.", "reaction_energies_eV (negative is downhill)": [{"reaction": "HCl(g) → HCl(surface, split or whole)", "mean_from_the_starting_surface": {"r²SCAN+rVV10": -0.82, "RPBE": -0.5, "rev-vdW-DF2": -0.77, "HSE06": -0.67}, "methods_on_its_sign": "they agree", "mean_from_6_to_8_in_the_cell": {"r²SCAN+rVV10": -0.41, "RPBE": -0.18, "rev-vdW-DF2": -0.39, "HSE06": -0.29}}], "taking_off_an_atom": {"about": "The energy to take one atom of the surface into the gas, alone or with ligands from within 5 Å. PET-MAD-S ranked up to 12 unlike atoms that have enough within that reach, mostly with only their own and the nearest others, and DFT relaxed what the easiest of those left behind. That had no further search, so each value is an upper bound on its reaction's energy in this cell. A lone atom was taken from a modified site. Bonds and moves are net changes, since a like atom can drop into the hole. Only these products were tried.", "from_this_surface": [{"leaves_as": "H₂O(g)", "its_unpaired_electrons_in_r²SCAN+rVV10": 0, "energy_eV": {"r²SCAN+rVV10": 1.01, "RPBE": 0.92, "rev-vdW-DF2": 1.0, "HSE06": 1.02}, "methods_on_the_sign": "they agree", "bonds_cut": {"Si–O": 1, "Cl–H": 1}, "net_bonds_gained_by_the_rest": {"Si–Cl": 1, "Cl–H": 1, "O–H": -1}, "its_ligands": "It had 1 of its 2 ligands, and took 1 from other atoms.", "atoms_tried": 12, "largest_move_of_the_rest_Å": 2.61}], "gave_no_value": ["SiCl₄"]}, "the_modified_layer": {"about": "All in r²SCAN+rVV10, as means over each group. For the surface's own atoms, two numbers are the values before and after the modification. Bonds are judged by distance. A back bond joins two of the starting surface's atoms, other than H and terminal groups, and counts as broken once it's 25% longer or another atom has gone into it. ICOHP (more negative for a stronger covalent bond, and not a bond energy) and the bond order ICOBI come from our DFT code's own, still provisional projection, and compare only between bonds of the same elements. Bader's charges are left out where their basins are in doubt. Löwdin's depend on the projection, and show only trends.", "added_atoms": [{"atoms": "4 Cl, bonded to 1 Si", "height_over_those_Å": 1.12, "Bader_charge_e": -0.78, "Löwdin_charge_e": -0.22, "Cl–Si": {"length_Å": 2.018, "ICOHP_eV": -8.35, "ICOBI": 0.93}}, {"atoms": "3 Cl, bonded to 1 H", "height_over_those_Å": 0.01, "Bader_charge_e": -0.42, "Löwdin_charge_e": -0.22, "Cl–H": {"length_Å": 1.341, "range_Å": [1.31, 1.36], "ICOHP_eV": -6.95, "ICOBI": 0.77}}, {"atoms": "1 Cl, held by hydrogen bonds alone", "Bader_charge_e": -0.62, "Löwdin_charge_e": -0.41}, {"atoms": "5 H, bonded to 1 O", "height_over_those_Å": 0.23, "Bader_charge_e": 0.66, "Löwdin_charge_e": 0.41, "H–O": {"length_Å": 0.993, "ICOHP_eV": -8.88, "ICOBI": 0.69}}, {"atoms": "3 H, bonded to 1 Cl", "height_over_those_Å": -0.01, "Bader_charge_e": 0.38, "Löwdin_charge_e": 0.24, "H–Cl": {"length_Å": 1.341, "range_Å": [1.31, 1.36], "ICOHP_eV": -6.95, "ICOBI": 0.77}}], "lowest_and_highest_added_atom_over_the_starting_top_Å": [-2.52, 1.11], "mean_distance_to_the_nearest_like_added_atom_Å": {"Cl": 3.54, "H": 2.26}, "the_surface's_atoms": [{"atoms": "3 O, bonded to 1 H of the added atoms", "rise_Å": 0.16, "Bader_charge_e": [-1.67, -1.48], "change_of_Löwdin_charge_e": 0.06, "back_bonds_an_atom": {"before": 2.0, "kept": 0.7, "broken": 1.3, "new": {"Si": 0.3}}, "kept_back_bonds": {"to": "Si", "length_Å": [1.631, 1.625], "ICOHP_eV": [-8.93, -8.87], "ICOBI": [0.757, 0.782]}}, {"atoms": "1 O, bonded to 2 H of the added atoms", "rise_Å": -0.87, "Bader_charge_e": [-1.45, -1.24], "change_of_Löwdin_charge_e": 0.23}, {"atoms": "4 Si, bonded to 1 Cl of the added atoms", "rise_Å": 0.33, "Bader_charge_e": [3.34, 3.29], "change_of_Löwdin_charge_e": -0.16, "back_bonds_an_atom": {"before": 3.8, "kept": 2.2, "broken": 1.5, "new": {"O": 0.5}}, "kept_back_bonds": {"to": "O", "length_Å": [1.633, 1.621], "ICOHP_eV": [-8.8, -8.74], "ICOBI": [0.754, 0.756]}}], "broken_back_bonds_in_the_cell": 8, "held_by_hydrogen_bonds_alone": {"H₃O⁺": 1, "HCl": 3, "Cl⁻": 1}}, "levels_eV": {"about": "The edges are the highest filled and lowest empty levels on the mesh, from the vacuum over the top face. The whole slab's are often states of its untreated back, so the upper half's take only levels with a third or more of their weight above about the starting slab's middle, and can jump by 1 eV or more as a level crosses that share. They are a thin slab's, which may be surface states, and aren't the bulk's ionisation energy or electron affinity.", "edges": {"r²SCAN+rVV10": {"before": {"whole_slab": [-8.29, -1.95], "upper_half": [-8.29, -1.95]}, "after": {"whole_slab": [-8.1, -2.57], "upper_half": [-8.1, -2.57]}}, "HSE06": {"before": {"whole_slab": [-9.2, -1.76], "upper_half": [-9.2, -1.76]}, "after": {"whole_slab": [-8.66, -2.39], "upper_half": [-8.66, -2.06]}}}, "rise_of_the_vacuum_level_over_the_held_atoms'_potential": {"r²SCAN+rVV10": 0.77, "RPBE": 0.79, "rev-vdW-DF2": 0.73, "HSE06": 0.78}}, "other_structures": {"others_that_r²SCAN+rVV10_relaxed_to_within_0.01_to_0.2_eV_a_cell": 2, "some_with_other_sites_or_bonds (which needn't be the next lowest)": [{"r²SCAN+rVV10_energy_above_this_one_eV_a_cell": 0.07, "added_atoms": "6 H bonded to 1 O; 5 Cl bonded to 1 Si; 2 Cl bonded to 1 H; 2 H bonded to 1 Cl; 1 Cl held by hydrogen bonds alone. Broken bonds of the surface's own: 9. New ones: 5."}, {"r²SCAN+rVV10_energy_above_this_one_eV_a_cell": 0.13, "added_atoms": "4 Cl bonded to 1 H; 4 Cl bonded to 1 Si; 4 H bonded to 1 Cl; 4 H bonded to 1 O. Broken bonds of the surface's own: 8. New ones: 4."}, {"r²SCAN+rVV10_energy_above_this_one_eV_a_cell": 0.38, "added_atoms": "6 H bonded to 1 O; 5 Cl bonded to 1 Si; 2 Cl bonded to 1 H; 2 H bonded to 1 Cl; 1 Cl held by hydrogen bonds alone. Broken bonds of the surface's own: 11. New ones: 5."}]}, "structure": {"about": "Relaxed in r²SCAN+rVV10, in Cartesian Å, and without its 60 deepest atoms.", "cell": [[12.048, 0.0, 0.0], [-0.184, 12.041, 0.0], [0.0, 0.0, 30.0]], "added": ["Cl 6.91 2.63 14.84", "H 6.76 1.34 14.65", "Cl 7.60 6.55 14.51", "H 8.10 7.80 14.40", "H 7.28 10.67 14.06", "Cl 8.83 9.56 14.06", "Cl 6.17 11.42 13.79", "Cl 2.60 6.23 13.25", "H 7.61 6.52 12.45", "Cl 11.56 1.21 12.05", "H 8.27 1.17 11.47", "Cl 4.55 3.79 11.29", "H 7.10 9.59 11.29", "Cl 9.74 4.50 11.27", "H 8.12 10.93 11.22", "H 6.19 7.78 11.22"], "others": ["H 7.07 2.66 12.71", "H 8.39 9.73 12.31", "O 7.22 2.47 11.76", "O 0.57 7.60 11.55", "Si 2.13 7.17 11.54", "O 7.58 6.62 11.47", "O 3.10 8.46 11.37", "O 8.05 9.93 11.34", "O 5.79 8.67 11.26", "O 8.80 0.42 11.10", "O 10.03 7.40 10.74", "O 4.33 10.72 10.74", "Si 6.03 2.56 10.67", "Si 8.91 6.23 10.62", "Si 4.36 9.11 10.61", "Si 10.32 0.67 10.55", "O 5.47 1.08 10.41", "Si 11.57 7.62 10.30", "O 2.37 6.19 10.26", "O 10.54 11.27 9.95", "Si 4.58 11.89 9.66", "O 11.78 9.02 9.55", "O 10.41 1.82 9.43", "O -0.08 6.38 9.32", "O 6.65 3.13 9.29", "O 8.41 6.05 9.08", "O 3.36 0.35 9.07", "O 4.28 8.76 9.03", "Si 1.44 5.96 8.95", "Si 11.48 10.47 8.92", "O 0.78 11.30 8.70", "O 5.56 11.32 8.48", "O 1.59 4.43 8.47", "O 6.66 7.91 8.45", "O 7.67 0.93 8.22"]}, "run_times": ["r²SCAN+rVV10 relaxation of the starting surface in our DFT code, with other functionals' single points, 2 runs (95 atoms): 413 to 640 s each on 16 vCPUs (AMD EPYC, Intel Xeon).", "r²SCAN+rVV10 relaxations of a gas in our DFT code, with other functionals' single points, 2 runs (2 to 3 atoms): 291 to 800 s each on 8 vCPUs (AMD EPYC).", "relaxations with the treatment undone, on the learned potential PET-MAD-S (1.6): 33 s on 16 vCPUs (AMD EPYC 9755).", "HSE06 single points in our DFT code, from r²SCAN+rVV10's states (95 atoms): 1,541 s on 32 vCPUs (AMD EPYC 9755).", "basin hopping on the learned potentials PET-MAD-XS and PET-MAD-S (1.6), 5 runs (111 atoms): 2,638 to 5,051 s each on 16 vCPUs (AMD EPYC, Intel Xeon).", "random changes to structures, with no calculation, 2 runs: 7 to 10 s each on 4 vCPUs (AMD EPYC).", "relaxations with a learned potential, and not DFT, 6 runs (111 atoms): 3 to 42 s each on one shared H100.", "r²SCAN+rVV10 relaxations of a coverage's candidates in our DFT code, with other functionals' single points, 3 runs (111 atoms): 332 to 2,477 s each on 16 vCPUs (AMD EPYC, Intel Xeon 6975P-C).", "r²SCAN+rVV10 relaxations of the surfaces that products leave behind, in our DFT code, with other functionals' single points, 2 runs (106 to 108 atoms): 1,529 to 2,247 s each on 16 vCPUs (AMD EPYC 9755, Intel Xeon 6975P-C).", "HSE06 single points in our DFT code, from r²SCAN+rVV10's states (111 atoms): 59 s on one H100."]}